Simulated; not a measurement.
{"material": "AgMg(110) on VB(101) (CrB structure)", "family": "metal films on borides", "design": {"metal": "AgMg(110)", "substrate": "VB(101)"}, "interface": "AgMg(110) on VB(101) (CrB structure)", "metal_structure": "caesium chloride", "model": "A clean film on a clean face, at 0 K. It is strained to a common cell with at least six of its atoms to a layer, and never to a smaller one or a multiple of that, even where the two lattices match, so it usually meets the face at many different sites. The work of adhesion is the work to part them, or twice the metal's surface energy if that is less. The contact angle follows from it by the Young–Dupré equation.", "method": "r²SCAN+rVV10 with PAW at 450 eV, in the DFT code. The learned potential PET-MAD searched for the face's reconstruction and the film's placing, and DFT relaxed the lowest that it found, with the ceramic's lower half held and the film's outer layers rigid. There is no dipole correction. Each material's crystal and surface energy, and an insulator's band edges, were calculated once beforehand, and aren't among this design's timed runs.", "check_against_measurements": {"summary": "The work of adhesion was compared with published wetting, mostly read at second hand (Samsonov 1973, Passerone 2006 and 2007, and others). Nearly all is of liquid drops, whose works were divided by 0.78, the median ratio of the liquids' measured tensions to the calculated surface energies. On 18 pairs, changes were 1.21 J/m² off, against 1.36 for predicting none. All 18 were calculated to wet fully, though 13 were measured at over 90°, perhaps on oxidised faces. Each value is then twice the metal's surface energy, whatever the substrate. With one disputed pair, Cu on TiB₂, the method is no better than predicting no change. The height is unchecked. Those pairs are all on TiB₂, ZrB₂ and HfB₂, so the other borides are unchecked, as are films of Sb, Bi and compounds.", "properties": {"work of adhesion": {"bar": "missed, with an error in a change of 1.21 J/m² where at most 0.45 was allowed, and 55% of signs right where 80% were needed", "least_change_taken_as_resolved": "1.3 J/m²"}}}, "warnings": ["The film is perfectly ordered, and none of its elements is let gather at a face. Its contact angle is only formal."], "work_of_adhesion_J_per_m2": 2.18, "work_to_part_J_per_m2": 2.38, "work_to_part_before_sides_relax_J_per_m2": 2.65, "work_to_part_by_PET_MAD_J_per_m2": 2.13, "given_back_as_sides_relax_J_per_m2": {"film": 0.22, "ceramic": 0.05}, "contact_angle_degrees": 0, "metal_surface_energy_J_per_m2": 1.09, "ceramic_surface_energy_mean_of_both_faces_J_per_m2": 3.91, "first_layer_above_highest_ceramic_atom_angstrom": 1.92, "first_layer_to_nearest_ceramic_atom": {"Ag–V": {"least_angstrom": 2.63, "mean_angstrom": 2.84, "film_atoms": 9, "film_atoms_near_the_least": 7, "near_means_within_angstrom": 0.35}, "Ag–B": {"least_angstrom": 2.24, "mean_angstrom": 2.56, "film_atoms": 9, "film_atoms_near_the_least": 6, "near_means_within_angstrom": 0.35}, "Mg–V": {"least_angstrom": 2.64, "mean_angstrom": 2.84, "film_atoms": 9, "film_atoms_near_the_least": 7, "near_means_within_angstrom": 0.35}, "Mg–B": {"least_angstrom": 2.29, "mean_angstrom": 2.55, "film_atoms": 9, "film_atoms_near_the_least": 6, "near_means_within_angstrom": 0.35}}, "in_the_top_angstrom_of_a_cell_of_the_bare_face": "4 B and 2 V", "area_angstrom2": 135.2, "film_principal_strains": [-0.0074, -0.0099], "angle_as_laid_between_film_shortest_in_plane_bond_and_face_shortest_repeat_degrees": 0.0, "k_mesh": [3, 2, 1], "crystals": ["VB is indexed in Cmcm, with a = 3.025 Å, b = 7.993 Å, c = 2.954 Å, as DFT relaxed it. It started from the Crystallography Open Database's entry 2107291, which PET-MAD relaxed first.", "AgMg is indexed in Pm-3m, with a = 3.288 Å, as DFT relaxed it. It started from the Crystallography Open Database's entry 1509456, which PET-MAD relaxed first."], "structure_relaxed_by_PET_MAD": {"cell_angstrom": [[0.0, 7.993, 0.0], [-16.913, 0.0, 0.0], [0.0, 0.0, 27.437]], "elements": ["V", "V", "V", "V", "V", "V", "V", "V", "B", "B", "B", "B", "B", "B", "B", "B", "V", "V", "V", "V", "V", "V", "V", "V", "B", "B", "B", "B", "B", "B", "B", "B", "V", "V", "V", "V", "V", "V", "V", "V", "B", "B", "B", "B", "B", "B", "B", "B", "V", "V", "V", "V", "V", "V", "V", "V", "B", "B", "B", "B", "B", "B", "B", "B", "V", "V", "V", "V", "B", "B", "B", "B", "V", "V", "V", "V", "B", "B", "B", "B", "V", "V", "V", "V", "V", "V", "V", "V", "B", "B", "B", "B", "B", "B", "B", "B", "V", "V", "V", "V", "V", "V", "V", "V", "B", "B", "B", "B", "B", "B", "B", "B", "V", "V", "V", "V", "V", "V", "V", "V", "B", "B", "B", "B", "B", "B", "B", "B", "Mg", "Mg", "Mg", "Mg", "Mg", "Mg", "Mg", "Mg", "Mg", "Ag", "Ag", "Ag", "Ag", "Ag", "Ag", "Ag", "Ag", "Ag", "Mg", "Mg", "Mg", "Mg", "Mg", "Mg", "Mg", "Mg", "Mg", "Ag", "Ag", "Ag", "Ag", "Ag", "Ag", "Ag", "Ag", "Ag", "Mg", "Mg", "Mg", "Mg", "Mg", "Mg", "Mg", "Mg", "Mg", "Ag", "Ag", "Ag", "Ag", "Ag", "Ag", "Ag", "Ag", "Ag", "Mg", "Mg", "Mg", "Mg", "Mg", "Mg", "Mg", "Mg", "Mg", "Ag", "Ag", "Ag", "Ag", "Ag", "Ag", "Ag", "Ag", "Ag"], "positions_angstrom": [[-12.132, 5.207, 5.536], [-7.904, 5.207, 5.536], [-3.676, 5.207, 5.536], [-16.36, 5.207, 5.536], [-10.018, 6.782, 5.536], [-5.79, 6.782, 5.536], [-1.561, 6.782, 5.536], [-14.246, 6.782, 5.536], [-12.09, 7.44, 5.5], [-7.862, 7.44, 5.5], [-3.634, 7.44, 5.5], [-16.319, 7.44, 5.5], [-9.977, 4.549, 5.5], [-5.748, 4.549, 5.5], [-1.52, 4.549, 5.5], [-14.205, 4.549, 5.5], [-11.048, 1.156, 6.544], [-6.819, 1.156, 6.544], [-2.591, 1.156, 6.544], [-15.276, 1.156, 6.544], [-8.934, 2.84, 6.545], [-4.705, 2.84, 6.545], [-0.477, 2.84, 6.545], [-13.162, 2.84, 6.545], [-11.041, 3.463, 6.384], [-6.813, 3.463, 6.384], [-2.584, 3.463, 6.384], [-15.269, 3.463, 6.384], [-8.927, 0.533, 6.384], [-4.698, 0.533, 6.384], [-0.47, 0.533, 6.384], [-13.155, 0.533, 6.384], [-9.954, 5.187, 7.592], [-5.725, 5.187, 7.592], [-1.497, 5.187, 7.592], [-14.182, 5.187, 7.592], [-12.068, 6.803, 7.592], [-7.839, 6.803, 7.592], [-3.611, 6.803, 7.592], [-16.296, 6.803, 7.592], [-9.947, 7.508, 7.57], [-5.718, 7.508, 7.57], [-1.49, 7.508, 7.57], [-14.175, 7.508, 7.57], [-12.061, 4.482, 7.57], [-7.833, 4.482, 7.57], [-3.604, 4.482, 7.57], [-16.289, 4.482, 7.57], [-8.873, 1.181, 8.627], [-4.645, 1.181, 8.627], [-0.416, 1.181, 8.627], [-13.101, 1.181, 8.627], [-10.987, 2.816, 8.627], [-6.759, 2.816, 8.627], [-2.53, 2.816, 8.627], [-15.215, 2.816, 8.627], [-8.873, 3.495, 8.627], [-4.645, 3.495, 8.627], [-0.416, 3.495, 8.627], [-13.101, 3.495, 8.627], [-10.987, 0.502, 8.627], [-6.759, 0.502, 8.627], [-2.53, 0.502, 8.627], [-15.215, 0.502, 8.627], [-12.018, 5.185, 9.713], [-7.787, 5.183, 9.724], [-3.559, 5.176, 9.715], [-16.245, 5.181, 9.718], [-12.015, 7.488, 9.712], [-7.789, 7.489, 9.709], [-3.556, 7.482, 9.696], [-16.243, 7.485, 9.707], [-9.903, 6.814, 9.728], [-5.676, 6.807, 9.711], [-1.444, 6.804, 9.714], [-14.131, 6.813, 9.718], [-9.898, 4.51, 9.706], [-5.671, 4.504, 9.709], [-1.442, 4.503, 9.705], [-14.131, 4.504, 9.705], [-10.936, 1.18, 10.762], [-6.704, 1.185, 10.731], [-2.478, 1.172, 10.751], [-15.162, 1.192, 10.714], [-8.813, 2.823, 10.753], [-4.592, 2.813, 10.735], [-0.358, 2.816, 10.753], [-13.05, 2.81, 10.723], [-10.936, 3.513, 10.737], [-6.711, 3.513, 10.756], [-2.477, 3.503, 10.746], [-15.167, 3.503, 10.757], [-8.831, 0.495, 10.759], [-4.592, 0.484, 10.737], [-0.374, 0.486, 10.744], [-13.05, 0.493, 10.76], [-9.848, 5.166, 11.826], [-5.613, 5.166, 11.832], [-1.39, 5.156, 11.828], [-14.087, 5.16, 11.814], [-11.974, 6.828, 11.836], [-7.734, 6.843, 11.826], [-3.508, 6.806, 11.792], [-16.195, 6.84, 11.836], [-9.858, 7.492, 11.938], [-5.618, 7.488, 11.878], [-1.41, 7.474, 11.896], [-14.094, 7.503, 11.892], [-11.977, 4.509, 11.878], [-7.732, 4.521, 11.933], [-3.501, 4.487, 11.902], [-16.207, 4.494, 11.885], [-8.762, 1.217, 12.777], [-4.533, 1.19, 12.759], [-0.326, 1.19, 12.747], [-13.006, 1.199, 12.814], [-10.869, 2.829, 12.746], [-6.651, 2.789, 12.772], [-2.429, 2.765, 12.753], [-15.095, 2.816, 12.815], [-8.774, 3.447, 12.883], [-4.562, 3.408, 12.818], [-0.339, 3.424, 12.892], [-13.004, 3.402, 12.765], [-10.909, 0.58, 12.91], [-6.647, 0.585, 12.801], [-2.474, 0.508, 12.889], [-15.143, 0.627, 12.745], [-1.926, 12.558, 14.815], [-3.944, 7.206, 14.722], [-7.489, 12.926, 14.386], [-5.564, 9.982, 15.188], [-9.6, 7.111, 14.41], [-13.222, 12.615, 14.713], [-11.213, 9.768, 15.152], [-15.133, 7.501, 14.738], [0.12, 10.3, 15.154], [-1.093, 7.147, 14.44], [-2.73, 9.697, 15.151], [-6.852, 7.552, 14.775], [-4.752, 12.559, 14.767], [-8.365, 10.315, 15.169], [-12.321, 7.287, 14.909], [-10.309, 12.514, 14.941], [-14.007, 9.938, 15.325], [-16.058, 13.022, 14.269], [0.023, 5.993, 17.03], [-1.72, 8.573, 17.327], [-5.663, 6.021, 17.124], [-3.786, 11.324, 17.281], [-7.432, 8.676, 17.305], [-11.251, 5.986, 17.217], [-9.449, 11.366, 17.391], [-13.021, 8.621, 17.396], [-15.058, 11.446, 17.321], [-2.825, 5.981, 17.09], [-4.543, 8.569, 17.288], [-8.464, 6.029, 16.894], [-6.652, 11.447, 17.243], [-10.183, 8.567, 17.301], [-14.07, 6.06, 17.055], [-12.258, 11.388, 17.218], [-15.835, 8.676, 17.31], [-1.021, 11.359, 17.355], [-1.849, 12.661, 19.613], [-3.728, 7.332, 19.613], [-7.486, 12.661, 19.613], [-5.607, 9.996, 19.613], [-9.366, 7.332, 19.613], [-13.124, 12.661, 19.613], [-11.245, 9.996, 19.613], [-15.004, 7.332, 19.613], [0.03, 9.996, 19.613], [-0.909, 7.332, 19.613], [-2.788, 9.996, 19.613], [-6.547, 7.332, 19.613], [-4.668, 12.661, 19.613], [-8.426, 9.996, 19.613], [-12.185, 7.332, 19.613], [-10.305, 12.661, 19.613], [-14.064, 9.996, 19.613], [-15.943, 12.661, 19.613], [0.03, 5.999, 21.938], [-1.849, 8.664, 21.938], [-5.607, 5.999, 21.938], [-3.728, 11.328, 21.938], [-7.486, 8.664, 21.938], [-11.245, 5.999, 21.938], [-9.366, 11.328, 21.938], [-13.124, 8.664, 21.938], [-15.004, 11.328, 21.938], [-2.788, 5.999, 21.938], [-4.668, 8.664, 21.938], [-8.426, 5.999, 21.938], [-6.547, 11.328, 21.938], [-10.305, 8.664, 21.938], [-14.064, 5.999, 21.938], [-12.185, 11.328, 21.938], [-15.943, 8.664, 21.938], [-0.909, 11.328, 21.938]]}, "structure_relaxed_by_DFT": {"cell_angstrom": [[0.0, 7.993, 0.0], [-16.913, 0.0, 0.0], [0.0, 0.0, 27.437]], "elements": ["V", "V", "V", "V", "V", "V", "V", "V", "B", "B", "B", "B", "B", "B", "B", "B", "V", "V", "V", "V", "V", "V", "V", "V", "B", "B", "B", "B", "B", "B", "B", "B", "V", "V", "V", "V", "V", "V", "V", "V", "B", "B", "B", "B", "B", "B", "B", "B", "V", "V", "V", "V", "V", "V", "V", "V", "B", "B", "B", "B", "B", "B", "B", "B", "V", "V", "V", "V", "B", "B", "B", "B", "V", "V", "V", "V", "B", "B", "B", "B", "V", "V", "V", "V", "V", "V", "V", "V", "B", "B", "B", "B", "B", "B", "B", "B", "V", "V", "V", "V", "V", "V", "V", "V", "B", "B", "B", "B", "B", "B", "B", "B", "V", "V", "V", "V", "V", "V", "V", "V", "B", "B", "B", "B", "B", "B", "B", "B", "Mg", "Mg", "Mg", "Mg", "Mg", "Mg", "Mg", "Mg", "Mg", "Ag", "Ag", "Ag", "Ag", "Ag", "Ag", "Ag", "Ag", "Ag", "Mg", "Mg", "Mg", "Mg", "Mg", "Mg", "Mg", "Mg", "Mg", "Ag", "Ag", "Ag", "Ag", "Ag", "Ag", "Ag", "Ag", "Ag", "Mg", "Mg", "Mg", "Mg", "Mg", "Mg", "Mg", "Mg", "Mg", "Ag", "Ag", "Ag", "Ag", "Ag", "Ag", "Ag", "Ag", "Ag", "Mg", "Mg", "Mg", "Mg", "Mg", "Mg", "Mg", "Mg", "Mg", "Ag", "Ag", "Ag", "Ag", "Ag", "Ag", "Ag", "Ag", "Ag"], "positions_angstrom": [[-12.132, 5.207, 5.536], [-7.904, 5.207, 5.536], [-3.676, 5.207, 5.536], [-16.36, 5.207, 5.536], [-10.018, 6.782, 5.536], [-5.79, 6.782, 5.536], [-1.561, 6.782, 5.536], [-14.246, 6.782, 5.536], [-12.09, 7.44, 5.5], [-7.862, 7.44, 5.5], [-3.634, 7.44, 5.5], [-16.319, 7.44, 5.5], [-9.977, 4.549, 5.5], [-5.748, 4.549, 5.5], [-1.52, 4.549, 5.5], [-14.205, 4.549, 5.5], [-11.048, 1.156, 6.544], [-6.819, 1.156, 6.544], [-2.591, 1.156, 6.544], [-15.276, 1.156, 6.544], [-8.934, 2.84, 6.545], [-4.705, 2.84, 6.545], [-0.477, 2.84, 6.545], [-13.162, 2.84, 6.545], [-11.041, 3.463, 6.384], [-6.813, 3.463, 6.384], [-2.584, 3.463, 6.384], [-15.269, 3.463, 6.384], [-8.927, 0.533, 6.384], [-4.698, 0.533, 6.384], [-0.47, 0.533, 6.384], [-13.155, 0.533, 6.384], [-9.954, 5.187, 7.592], [-5.725, 5.187, 7.592], [-1.497, 5.187, 7.592], [-14.182, 5.187, 7.592], [-12.068, 6.803, 7.592], [-7.839, 6.803, 7.592], [-3.611, 6.803, 7.592], [-16.296, 6.803, 7.592], [-9.947, 7.508, 7.57], [-5.718, 7.508, 7.57], [-1.49, 7.508, 7.57], [-14.175, 7.508, 7.57], [-12.061, 4.482, 7.57], [-7.833, 4.482, 7.57], [-3.604, 4.482, 7.57], [-16.289, 4.482, 7.57], [-8.873, 1.181, 8.627], [-4.645, 1.181, 8.627], [-0.416, 1.181, 8.627], [-13.101, 1.181, 8.627], [-10.987, 2.816, 8.627], [-6.759, 2.816, 8.627], [-2.53, 2.816, 8.627], [-15.215, 2.816, 8.627], [-8.873, 3.495, 8.627], [-4.645, 3.495, 8.627], [-0.416, 3.495, 8.627], [-13.101, 3.495, 8.627], [-10.987, 0.502, 8.627], [-6.759, 0.502, 8.627], [-2.53, 0.502, 8.627], [-15.215, 0.502, 8.627], [-12.021, 5.18, 9.707], [-7.79, 5.178, 9.716], [-3.561, 5.173, 9.704], [-16.246, 5.177, 9.713], [-12.017, 7.489, 9.711], [-7.79, 7.49, 9.711], [-3.56, 7.486, 9.691], [-16.243, 7.488, 9.706], [-9.905, 6.816, 9.717], [-5.679, 6.812, 9.707], [-1.445, 6.81, 9.703], [-14.133, 6.816, 9.713], [-9.9, 4.504, 9.705], [-5.674, 4.503, 9.709], [-1.444, 4.5, 9.701], [-14.132, 4.502, 9.708], [-10.934, 1.18, 10.745], [-6.702, 1.187, 10.721], [-2.476, 1.174, 10.735], [-15.16, 1.196, 10.704], [-8.811, 2.818, 10.739], [-4.59, 2.811, 10.718], [-0.359, 2.814, 10.738], [-13.05, 2.808, 10.71], [-10.94, 3.511, 10.727], [-6.713, 3.512, 10.749], [-2.482, 3.505, 10.728], [-15.17, 3.506, 10.752], [-8.831, 0.493, 10.747], [-4.597, 0.484, 10.728], [-0.373, 0.486, 10.736], [-13.054, 0.489, 10.752], [-9.858, 5.155, 11.806], [-5.615, 5.156, 11.812], [-1.396, 5.147, 11.8], [-14.091, 5.156, 11.809], [-11.975, 6.834, 11.817], [-7.74, 6.851, 11.816], [-3.509, 6.818, 11.76], [-16.198, 6.845, 11.817], [-9.863, 7.476, 11.94], [-5.613, 7.473, 11.903], [-1.411, 7.456, 11.903], [-14.093, 7.487, 11.913], [-11.982, 4.522, 11.898], [-7.734, 4.533, 11.942], [-3.5, 4.507, 11.913], [-16.209, 4.502, 11.897], [-8.757, 1.205, 12.768], [-4.524, 1.198, 12.748], [-0.321, 1.186, 12.742], [-13.0, 1.202, 12.797], [-10.87, 2.826, 12.735], [-6.643, 2.794, 12.769], [-2.426, 2.768, 12.734], [-15.101, 2.804, 12.802], [-8.774, 3.445, 12.876], [-4.555, 3.402, 12.812], [-0.343, 3.421, 12.888], [-13.008, 3.391, 12.764], [-10.903, 0.583, 12.899], [-6.637, 0.596, 12.81], [-2.468, 0.502, 12.873], [-15.141, 0.627, 12.75], [-1.925, 12.561, 14.799], [-4.026, 7.156, 14.661], [-7.466, 12.952, 14.37], [-5.582, 9.923, 15.168], [-9.664, 7.077, 14.384], [-13.184, 12.623, 14.703], [-11.203, 9.755, 15.124], [-15.161, 7.477, 14.734], [0.082, 10.29, 15.137], [-1.094, 7.16, 14.481], [-2.758, 9.661, 15.102], [-6.994, 7.597, 14.79], [-4.762, 12.481, 14.8], [-8.355, 10.327, 15.126], [-12.37, 7.293, 14.85], [-10.284, 12.477, 14.888], [-14.023, 9.925, 15.258], [-16.046, 13.004, 14.282], [0.005, 5.982, 16.995], [-1.714, 8.566, 17.276], [-5.675, 6.037, 17.098], [-3.781, 11.322, 17.234], [-7.432, 8.689, 17.299], [-11.255, 5.982, 17.15], [-9.446, 11.365, 17.355], [-13.017, 8.62, 17.343], [-15.064, 11.447, 17.26], [-2.845, 5.997, 17.034], [-4.518, 8.563, 17.249], [-8.472, 6.02, 16.878], [-6.649, 11.457, 17.182], [-10.168, 8.557, 17.264], [-14.077, 6.062, 17.062], [-12.262, 11.379, 17.188], [-15.836, 8.67, 17.295], [-1.027, 11.355, 17.342], [-1.843, 12.663, 19.562], [-3.722, 7.334, 19.562], [-7.481, 12.663, 19.562], [-5.602, 9.998, 19.562], [-9.36, 7.334, 19.562], [-13.119, 12.663, 19.562], [-11.24, 9.998, 19.562], [-14.998, 7.334, 19.562], [0.036, 9.998, 19.562], [-0.904, 7.334, 19.562], [-2.783, 9.998, 19.562], [-6.541, 7.334, 19.562], [-4.662, 12.663, 19.562], [-8.421, 9.998, 19.562], [-12.179, 7.334, 19.562], [-10.3, 12.663, 19.562], [-14.058, 9.998, 19.562], [-15.938, 12.663, 19.562], [0.036, 6.002, 21.887], [-1.843, 8.666, 21.887], [-5.602, 6.002, 21.887], [-3.722, 11.331, 21.887], [-7.481, 8.666, 21.887], [-11.24, 6.002, 21.887], [-9.36, 11.331, 21.887], [-13.119, 8.666, 21.887], [-14.998, 11.331, 21.887], [-2.783, 6.002, 21.887], [-4.662, 8.666, 21.887], [-8.421, 6.002, 21.887], [-6.541, 11.331, 21.887], [-10.3, 8.666, 21.887], [-14.058, 6.002, 21.887], [-12.179, 11.331, 21.887], [-15.938, 8.666, 21.887], [-0.904, 11.331, 21.887]]}, "work_of_adhesion_is_capped": "The calculated work to part is larger than the metal's own work of cohesion, so the work of adhesion is the latter. The work to part is the interface's, and a margin of under about 0.1 J/m² doesn't settle which would break first.", "run_times": ["search of a film's placings with PET-MAD (200 atoms): 140 s on 16 vCPUs (AMD EPYC).", "r²SCAN+rVV10 relaxation of a slab, 5 runs (72 to 200 atoms): 34 to 569 s each on 16 vCPUs (AMD EPYC, Intel Xeon)."]}